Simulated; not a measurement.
{"material": "amorphous SiO₂/largely crystalline HfO₂ with an oxide layer of Ge, at 10.9×10¹⁴ cations/cm²", "family": "thinner and thicker dipole layers between amorphous silica and largely crystalline hafnia", "design": {"dopant": "Ge", "codopant": null, "share": 50, "cations": 12}, "added_cations_1e14_per_cm2": {"Ge": 10.88}, "method": "Learned potentials made this structure. NEP89 quenched the two films, and PET-MAD relaxed them, and then, with every mass set to 25 u, melted the middle of the stack at 5000 K, held it at 3200 K for 4.5 ps, cooled it to 1400 K in 9 ps and then to 100 K, and relaxed it. r²SCAN at 500 eV (PAW, Γ point, dipole correction) then relaxed it for up to 12 steps, towards 0.12 eV/Å. Atoms tagged 0 stayed where the potentials put them, and those tagged 2 moved as one body. The undoped stacks' and crystalline oxides' values were calculated beforehand in the DFT code, with the same PAW files. A threshold shift is the vacuum step of a blank, which is the same stack with a layer of HfO₂, less this stack's. The blank's layer has as many cations as this one. What HSE06 adds to the blank is taken from a blank with eight. No cell was tested for whether bonds still join the silica to the hafnia.", "check_against_measurements": "At this dose the method failed its check. With La, Al and Y, mean shifts from the blank were 0.37 V off, where predicting no shift gives 0.29, though the three came out in the measured order. From the stack with no layer, which wasn't the check's zero, they were 0.20 V off. The measured values were interpolated or scaled from other doses, and the other elements and quantities are unchecked at this one. No measured shift was compared for Ge.", "limits": "There is no silicon channel, gate metal or fixed charge, and the layer was put at the interface by hand. The potentials have no explicit long-range electrostatics. PET-MAD's energies favour large dipoles more than r²SCAN's do, so it probably exaggerates differences between layers. The slab's free faces can set its gap. The melt's height is fixed by an assumed volume for each oxide, which the added thickness mostly repeats.", "note": "This is one small glass. Its step scatters from glass to glass by 0.6 to 1.2 V, depending on the layer, so only the mean of many is a prediction. A state's shares are as the DFT code divides it among the atoms, and another division would give other shares.", "zero_of_the_shifts": "The blank only adds HfO₂ to HfO₂, which should shift nothing, yet its vacuum step lies 0.41 ± 0.05 V from that of the stack with no layer, for an unknown cause. So the zero of these shifts is unsure by about that much, and those from the blank were mostly more negative than the measured ones. This layer's mean shift is negative from the blank and positive from the stack with no layer, so the calculation doesn't show which way it moves a threshold.", "threshold_shift_of_all_cells_V": {"mean": -0.323, "standard_error": 0.074, "cells": 127, "mean_from_the_stack_with_no_layer": 0.088}, "r2SCAN": {"vacuum_step_hafnia_less_silica_eV": -0.999, "slab_gap_eV": 3.344, "highest_filled_state_shares": {"Si": 0.0, "O": 0.95, "Hf": 0.04, "Ge": 0.01}, "lowest_empty_state_shares": {"Si": 0.02, "O": 0.59, "Hf": 0.08, "Ge": 0.31}, "threshold_shift_V": -0.517, "largest_force_left_eV_per_angstrom": 0.098, "dopants": {"Ge": {"effective_coordination_number": 4.16, "oxygen_bond_angstrom": 1.776, "share_of_its_oxygens_on_Si": 0.44, "share_of_its_oxygens_on_Hf": 0.37}}, "Si_O_Si_bridges": 39, "oxygens_on_one_Si": 18, "O_O_bonds": 0}, "structure_from_the_learned_potentials": {"cell_angstrom": [10.5, 10.5, 31.0], "elements": "Si Si O O O Si O Si Si O O Si O O Si O O O O O O Si O O Si Si Si Si O O O Si O O O O Si O Si O O O O O Si O O O Si O O Si O Si O O Si O O O Si O Si O O O O O Si O Si O Hf O Hf O O O O O O O O O Hf Hf Hf Hf O O O O O O O Hf Hf Hf O O O O O Hf Hf O O O O Hf O Hf O O O Hf O Hf Hf O Hf O O Hf O O O O Hf Hf Hf O Hf O O O O O Hf O Hf O O O Ge O O O Ge O O O O Ge O O O O Ge O O Ge O O O Ge Ge O O Ge O O Ge O O Ge O Ge O Ge", "tags": "110100111011100001001011010000100110001000000011011111000101111100111011111111111121212121222112112221222221222212122122121212212121112121111222111111111111111111111111111111111111", "positions_angstrom": [[8.452, 6.048, 14.654], [5.673, 7.488, 9.765], [6.332, 1.3, 5.467], [2.937, 3.622, 16.718], [5.314, 8.679, 8.675], [4.929, 1.329, 6.321], [8.26, 4.423, 14.632], [7.286, 3.674, 10.599], [2.082, 1.332, 12.932], [9.841, 3.925, 7.194], [2.156, 2.8, 13.66], [1.85, 9.618, 15.139], [0.246, 5.306, 17.014], [1.359, 10.039, 5.714], [8.41, 9.022, 7.661], [3.289, 8.158, 5.894], [5.456, 6.79, 6.69], [7.379, 5.0, 11.534], [3.045, 9.826, 7.907], [9.927, 9.384, 7.232], [4.384, 6.609, 10.233], [8.284, 3.799, 7.656], [3.747, 4.578, 11.783], [0.9, 10.037, 16.372], [10.483, 0.13, 6.359], [1.153, 7.946, 10.942], [7.74, 1.018, 6.242], [6.879, 6.454, 7.385], [4.402, 2.863, 6.401], [0.426, 1.409, 7.229], [3.613, 1.065, 12.499], [3.821, 6.833, 6.673], [3.861, 0.31, 5.631], [7.963, 2.365, 11.28], [6.129, 0.574, 11.906], [8.003, 7.577, 7.056], [0.567, 2.962, 7.62], [3.082, 6.84, 8.152], [1.368, 2.718, 10.584], [7.867, 2.301, 7.228], [8.279, 9.181, 9.253], [9.19, 0.723, 5.488], [6.716, 6.516, 9.004], [3.444, 5.372, 6.047], [4.472, 10.071, 8.68], [1.948, 3.514, 7.046], [6.072, 10.264, 14.894], [4.338, 10.423, 10.246], [2.856, 9.693, 6.277], [0.867, 7.668, 12.481], [1.136, 1.436, 11.586], [2.917, 7.051, 9.703], [6.357, 7.851, 11.185], [7.664, 0.984, 12.068], [8.104, 3.951, 9.248], [0.556, 2.949, 9.239], [3.469, 4.04, 6.996], [1.548, 0.13, 13.886], [7.447, 10.14, 7.023], [9.424, 7.852, 17.58], [7.366, 0.714, 15.037], [2.934, 2.574, 10.125], [0.95, 6.92, 13.902], [9.977, 6.479, 14.417], [3.98, 4.497, 8.502], [5.157, 0.792, 7.855], [1.059, 4.04, 11.489], [0.14, 9.051, 10.364], [4.631, 0.018, 11.829], [7.414, 4.981, 6.96], [9.053, 9.022, 10.651], [1.456, 6.479, 10.188], [7.813, 6.81, 21.308], [7.509, 2.568, 19.741], [9.131, 5.864, 18.103], [4.411, 2.674, 19.55], [8.942, 0.096, 21.297], [8.543, 10.302, 15.674], [5.725, 5.442, 21.646], [5.785, 9.909, 18.099], [6.242, 8.037, 21.809], [9.574, 2.575, 21.898], [2.404, 9.589, 25.524], [9.942, 1.953, 16.868], [2.402, 2.905, 23.999], [3.986, 1.476, 21.342], [5.901, 8.154, 24.004], [0.57, 6.824, 21.36], [4.152, 6.75, 23.518], [5.974, 0.31, 21.287], [9.404, 9.585, 25.529], [7.652, 9.272, 23.712], [2.401, 1.529, 25.471], [7.452, 5.557, 19.65], [2.2, 6.986, 19.658], [4.154, 0.24, 25.096], [5.984, 9.229, 20.101], [7.609, 1.51, 21.46], [2.402, 6.779, 25.474], [0.652, 9.272, 23.708], [0.655, 6.751, 23.517], [5.421, 7.09, 17.737], [0.652, 4.022, 23.706], [5.902, 2.906, 23.999], [7.653, 0.238, 25.097], [2.4, 4.337, 25.525], [7.651, 6.752, 23.518], [4.336, 5.384, 19.499], [4.151, 1.501, 23.515], [7.653, 5.489, 25.097], [0.655, 1.5, 23.513], [9.403, 2.905, 23.998], [9.954, 4.242, 19.264], [5.904, 4.334, 25.528], [2.431, 7.906, 21.923], [4.152, 5.489, 25.099], [7.654, 1.501, 23.514], [9.251, 2.524, 18.638], [0.653, 5.488, 25.096], [9.403, 6.776, 25.471], [0.299, 0.723, 21.488], [4.153, 4.023, 23.71], [2.284, 0.096, 21.55], [9.403, 8.155, 24.003], [0.459, 9.252, 20.103], [4.156, 9.275, 23.707], [9.402, 1.525, 25.467], [9.752, 6.911, 19.773], [2.404, 8.155, 24.001], [2.486, 9.043, 20.188], [0.653, 0.24, 25.095], [2.903, 6.246, 17.119], [3.807, 6.271, 21.373], [5.774, 4.72, 15.993], [5.902, 9.583, 25.533], [5.776, 2.785, 21.796], [9.403, 4.335, 25.526], [3.964, 10.489, 19.819], [5.962, 4.23, 20.137], [9.407, 7.891, 21.995], [0.659, 3.801, 20.927], [5.904, 1.523, 25.466], [7.653, 4.023, 23.709], [5.9, 6.774, 25.474], [1.859, 4.879, 17.395], [9.276, 10.446, 18.414], [4.404, 7.895, 20.077], [8.94, 7.499, 11.244], [5.92, 6.483, 16.202], [6.931, 2.05, 15.891], [4.494, 9.184, 12.795], [5.19, 7.456, 14.938], [7.816, 8.479, 19.837], [7.283, 3.757, 15.947], [3.173, 1.155, 17.52], [1.58, 8.052, 14.853], [2.055, 5.265, 21.535], [3.471, 9.722, 15.483], [4.107, 3.859, 10.171], [1.915, 5.612, 13.81], [3.071, 8.813, 18.095], [3.751, 6.938, 18.494], [7.928, 1.26, 13.627], [7.766, 6.504, 16.114], [2.368, 2.669, 21.79], [9.845, 0.216, 16.751], [7.519, 6.7, 11.839], [1.954, 3.865, 18.975], [2.633, 8.484, 10.469], [4.105, 10.251, 17.962], [5.738, 3.307, 10.295], [9.915, 5.235, 21.633], [2.265, 4.298, 12.73], [8.136, 4.011, 17.453], [0.35, 1.873, 19.868], [9.471, 8.724, 19.094], [7.517, 6.8, 13.566], [3.215, 2.768, 18.236], [8.594, 10.237, 11.599], [4.838, 9.112, 14.514]]}, "structure_after_r2SCAN": {"cell_angstrom": [10.5, 10.5, 31.0], "elements": "Si Si O O O Si O Si Si O O Si O O Si O O O O O O Si O O Si Si Si Si O O O Si O O O O Si O Si O O O O O Si O O O Si O O Si O Si O O Si O O O Si O Si O O O O O Si O Si O Hf O Hf O O O O O O O O O Hf Hf Hf Hf O O O O O O O Hf Hf Hf O O O O O Hf Hf O O O O Hf O Hf O O O Hf O Hf Hf O Hf O O Hf O O O O Hf Hf Hf O Hf O O O O O Hf O Hf O O O Ge O O O Ge O O O O Ge O O O O Ge O O Ge O O O Ge Ge O O Ge O O Ge O O Ge O Ge O Ge", "tags": "110100111011100001001011010000100110001000000011011111000101111100111011111111111121212121222112112221222221222212122122121212212121112121111222111111111111111111111111111111111111", "positions_angstrom": [[8.72, 6.338, 14.654], [5.711, 7.515, 9.778], [6.332, 1.3, 5.467], [3.34, 3.998, 16.727], [5.314, 8.679, 8.675], [4.929, 1.329, 6.321], [8.608, 4.71, 14.687], [7.331, 3.757, 10.627], [2.21, 1.511, 12.943], [9.841, 3.925, 7.194], [2.275, 2.998, 13.632], [2.131, 9.842, 15.182], [0.674, 5.686, 17.024], [1.359, 10.039, 5.714], [8.41, 9.022, 7.661], [3.289, 8.158, 5.894], [5.456, 6.79, 6.69], [7.448, 5.107, 11.522], [3.045, 9.826, 7.907], [9.927, 9.384, 7.232], [4.405, 6.674, 10.247], [8.284, 3.799, 7.656], [3.806, 4.663, 11.728], [1.224, 10.289, 16.442], [10.483, 0.13, 6.359], [1.255, 8.161, 10.91], [7.74, 1.018, 6.242], [6.879, 6.454, 7.385], [4.402, 2.863, 6.401], [0.426, 1.409, 7.229], [3.72, 1.228, 12.443], [3.821, 6.833, 6.673], [3.861, 0.31, 5.631], [8.082, 2.507, 11.322], [6.248, 0.773, 11.932], [8.003, 7.577, 7.056], [0.567, 2.962, 7.62], [3.082, 6.84, 8.152], [1.402, 2.789, 10.578], [7.867, 2.301, 7.228], [8.279, 9.181, 9.253], [9.19, 0.723, 5.488], [6.716, 6.516, 9.004], [3.444, 5.372, 6.047], [4.472, 10.071, 8.68], [1.948, 3.514, 7.046], [6.341, 10.516, 14.983], [4.474, 10.489, 10.247], [2.856, 9.693, 6.277], [1.06, 8.06, 12.484], [1.201, 1.557, 11.642], [2.957, 7.132, 9.695], [6.427, 7.898, 11.175], [7.801, 1.116, 12.083], [8.104, 3.951, 9.248], [0.556, 2.949, 9.239], [3.469, 4.04, 6.996], [1.742, 0.338, 13.946], [7.447, 10.14, 7.023], [9.793, 8.214, 17.62], [7.65, 0.962, 15.089], [2.96, 2.618, 10.101], [1.184, 7.226, 13.861], [10.212, 6.83, 14.384], [3.98, 4.497, 8.502], [5.157, 0.792, 7.855], [1.121, 4.153, 11.431], [0.198, 9.192, 10.28], [4.768, 0.178, 11.826], [7.414, 4.981, 6.96], [9.12, 9.123, 10.62], [1.5, 6.636, 10.266], [8.286, 7.191, 21.355], [7.985, 2.944, 19.775], [9.558, 6.222, 18.144], [4.865, 3.068, 19.567], [9.398, 0.498, 21.347], [8.853, 10.604, 15.747], [6.199, 5.835, 21.687], [6.27, 10.309, 18.169], [6.691, 8.423, 21.861], [10.051, 2.979, 21.928], [2.867, 9.994, 25.561], [10.307, 2.267, 16.863], [2.865, 3.31, 24.036], [4.439, 1.885, 21.378], [6.364, 8.559, 24.041], [1.036, 7.227, 21.395], [4.615, 7.156, 23.555], [6.434, 0.709, 21.33], [9.866, 9.99, 25.566], [8.115, 9.678, 23.749], [2.864, 1.934, 25.508], [7.916, 5.938, 19.686], [2.639, 7.394, 19.698], [4.617, 0.645, 25.133], [6.444, 9.609, 20.177], [8.067, 1.907, 21.501], [2.866, 7.184, 25.511], [1.115, 9.677, 23.746], [1.118, 7.157, 23.554], [5.827, 7.488, 17.774], [1.115, 4.428, 23.743], [6.365, 3.311, 24.036], [8.116, 0.643, 25.134], [2.863, 4.742, 25.562], [8.114, 7.158, 23.555], [4.785, 5.79, 19.554], [4.614, 1.906, 23.552], [8.116, 5.894, 25.134], [1.118, 1.906, 23.55], [9.866, 3.31, 24.035], [10.397, 4.615, 19.288], [6.367, 4.739, 25.565], [2.895, 8.314, 21.959], [4.615, 5.894, 25.136], [8.117, 1.906, 23.551], [9.71, 2.881, 18.666], [1.116, 5.893, 25.133], [9.866, 7.181, 25.508], [0.759, 1.127, 21.53], [4.616, 4.428, 23.748], [2.739, 0.498, 21.595], [9.866, 8.56, 24.04], [0.901, 9.635, 20.138], [4.619, 9.68, 23.744], [9.866, 1.93, 25.504], [10.215, 7.295, 19.799], [2.867, 8.56, 24.038], [2.925, 9.456, 20.226], [1.116, 0.645, 25.132], [3.334, 6.626, 17.18], [4.274, 6.68, 21.424], [6.159, 5.022, 16.136], [6.365, 9.988, 25.57], [6.241, 3.187, 21.829], [9.866, 4.74, 25.563], [4.413, 10.902, 19.867], [6.413, 4.633, 20.176], [9.866, 8.285, 22.03], [1.115, 4.205, 20.951], [6.367, 1.928, 25.503], [8.116, 4.428, 23.746], [6.363, 7.179, 25.511], [2.283, 5.262, 17.426], [9.692, 10.806, 18.469], [4.849, 8.303, 20.134], [9.05, 7.614, 11.249], [6.274, 6.798, 16.258], [7.279, 2.349, 15.891], [4.705, 9.383, 12.847], [5.494, 7.712, 14.975], [8.267, 8.858, 19.904], [7.658, 4.048, 16.016], [3.695, 1.544, 17.517], [1.876, 8.275, 14.86], [2.518, 5.671, 21.569], [3.742, 9.976, 15.484], [4.151, 3.883, 10.166], [2.059, 5.872, 13.654], [3.539, 9.222, 18.148], [4.172, 7.34, 18.552], [8.16, 1.378, 13.62], [8.103, 6.853, 16.112], [2.822, 3.069, 21.82], [10.185, 0.531, 16.779], [7.63, 6.797, 11.833], [2.41, 4.246, 19.001], [2.725, 8.63, 10.35], [4.594, 10.647, 18.041], [5.787, 3.365, 10.339], [10.37, 5.638, 21.658], [2.322, 4.47, 12.667], [8.564, 4.342, 17.486], [0.82, 2.257, 19.897], [9.904, 9.093, 19.135], [7.708, 6.951, 13.55], [3.67, 3.157, 18.244], [8.672, 10.356, 11.543], [5.112, 9.363, 14.555]]}, "run_times": ["melt and quench of 2 cells with the learned potential PET-MAD, 64 runs (180 atoms): 3,212 to 9,440 s each on 4 vCPUs (AMD EPYC, Intel Xeon).", "r²SCAN relaxation, 128 runs (180 atoms): 86 to 940 s each on 16 vCPUs (AMD EPYC, Intel Xeon).", "HSE06 single point, 4 runs (180 atoms): 495 to 1,134 s each on 16 vCPUs (AMD EPYC)."]}